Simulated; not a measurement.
{"formula": "TiOS", "space_group": "P2_1/m", "property": "effective masses", "method": {"name": "r²SCAN+rVV10 without spin–orbit coupling or phonons, as the bare bands' conductivity masses, averaged over each edge's carriers at 300 K", "program": "The DFT code and BoltzTraP2 26.3.1"}, "notes": ["The layers lie in the ab plane.", "A carrier's mass is the harmonic mean over directions.", "The distance to the next band is the least at one k-point, among the states within 0.1 eV of the edge.", "Coordinates of k are in the reciprocal axes of the conventional cell."], "caution": "Some of these results are doubtful; see the notes after them.", "structure": {"cell": {"a": 5.49, "b": 3.214, "c": 5.987, "beta": 110.87}, "sites": [["Ti", "2e", 0.2351, 0.25, 0.0095], ["O", "2e", 0.8459, 0.25, 0.8512], ["S", "2e", 0.6808, 0.25, 0.2657]], "relaxed_in": "r²SCAN+rVV10", "starting_structure": "a calculated one from the Alexandria database"}, "values": {"electron_mass_mₑ": 2.1, "electron_masses_by_direction_mₑ": {"at 3° from a": 1.4, "along b": 1.7, "at 3° from the normal to the ab plane": 13}, "electron_mass_within_layers_mₑ": 1.5, "electron_density_of_states_mass_mₑ": 5.1, "effective_density_of_conduction_states_at_300_K_per_cm3": 2.9e+20, "conduction_bottom_at": "near k = (0.5, 0.32, −0.5)", "distance_to_the_next_conduction_band_eV": 0.23, "hole_mass_mₑ": 0.46, "hole_masses_by_direction_mₑ": {"along b": 0.22, "along a": 0.51, "normal to the ab plane": 36}, "hole_mass_within_layers_mₑ": 0.31, "hole_density_of_states_mass_mₑ": 1.2, "effective_density_of_valence_states_at_300_K_per_cm3": 3.4e+19, "valence_top_at": "Γ", "distance_to_the_next_valence_band_eV": 0.63}, "ground_state": {"method": "r²SCAN+rVV10", "program": "dft", "energy_above_hull_meV_per_atom": 101, "magnetic_order": "none"}, "notes_on_the_results": {"notes": ["The gap of these bands, 0.87 eV, is well under HSE06's with spin–orbit coupling, 1.54, so a light band's mass is probably too light.", "The remaining notes are on the crystal's structure and ground state.", "Another structure of this formula, one built by analogy with a form of HfOS, in space group P2_13, lies 20 meV per atom below the crystal.", "At its size, the gap in r²SCAN+rVV10 is typically 20 to 40% too narrow, by our tests, and can be under half the real one."], "on_the_method": {"known_error": "These bands' gap is far from HSE06's, which our tests don't cover, and a light band's mass can then be off by a factor of two or more."}}, "run_times": {"this_property": ["r²SCAN+rVV10 single point with band energies (6 atoms, 240 k-points, bands at 160 k-points): 10 s on 4 vCPUs (AMD EPYC).", "r²SCAN+rVV10 single point with band energies, 4 runs (6 atoms, 240 k-points): from 4 s (bands at 258 k-points) to 7 s (bands at 320 k-points) on 16 vCPUs (AMD EPYC), summing to 22 s.", "BoltzTraP2, band interpolation and Boltzmann transport (6 atoms, 3 bands, 673 irreducible k-points): 9 s on 4 vCPUs (AMD EPYC).", "Together these used 7.1 vCPU-minutes."]}}